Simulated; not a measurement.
{"formula": "CaH2P2O7", "space_group": "C2/c", "property": "point defect", "of": {"defect": "S on O's site", "site": ["O", "4e", 0, 0.5252, 0.25]}, "method": {"name": "HSE06 supercell at one k-point, with the atoms held where r²SCAN left them after a search in PBEsol, and corrected for its size", "program": "VASP 6.6.1, with our DFT code for the band gap and the permittivities, and pydefect 0.10.1 for the correction"}, "notes": ["An electron that might trap itself beside it wasn't sought. Only the nearest neighbours are listed, so longer bonds may be left out.", "The remaining notes are on the crystal's structure and ground state.", "The gap in r²SCAN is typically 20 to 30% too narrow, by our tests."], "caution": "Some of these results are doubtful; see the notes after them.", "structure": {"cell": {"a": 7.355, "b": 8.094, "c": 9.81, "beta": 100.97}, "sites": [["Ca", "4a", 0, 0, 0], ["H", "8f", 0.2138, 0.293, 0.1509], ["P", "8f", 0.1643, 0.3849, 0.6907], ["O", "4e", 0, 0.5252, 0.25], ["O", "8f", 0.0918, 0.24, 0.6049], ["O", "8f", 0.1949, 0.1728, 0.174], ["O", "8f", 0.2433, 0.0206, 0.8755]], "relaxed_in": "r²SCAN", "starting_structure": "a calculated one from the Materials Project"}, "values": {"host_band_gap_eV": 7.7, "stable_charges": null, "transition_levels": [{"charges": "+2/+1", "above_valence_band_eV": 0.59, "below_conduction_band_eV": 7.11}, {"charges": "+1/0", "above_valence_band_eV": 1.16, "below_conduction_band_eV": 6.54}, {"charges": "0/-2", "above_valence_band_eV": null, "below_conduction_band_eV": null}]}, "ground_state": {"method": "r²SCAN", "program": "our DFT code", "energy_above_hull_meV_per_atom": 0, "magnetic_order": "none"}, "notes_on_the_results": {"notes": ["Charges from +2 to −2 were calculated, in a supercell of 96 atoms whose images lie 10.9 Å apart. There, at one mean-value k-point, away from Γ, VASP relaxed 19 defect structures with PBEsol, and then, with r²SCAN, the best at each charge that the defect held. A relaxation stops, often at its first step in the second functional, once it is predicted to gain under 4 meV more in the first or 8 meV in the second, and that gain is counted. One that runs out of steps may have up to 50 meV left. The size correction (after Kumagai and Oba) uses a static permittivity of 5.0 to 7.0 by axis. Of three sites it is on the one that is lowest at a charge of 0, by 0.11 and 0.30 eV in PBEsol. Its other charges were started only there, and on another site its levels may differ. Of the four sites that O has, only three were calculated.", "VASP then ran HSE06 on five of the defect's structures and on the perfect cell, with the atoms held. Those are the states that were stable in r²SCAN or might become so, and the hybrid hasn't tested any other charge. The valence-band top is the perfect cell's highest level, moved by r²SCAN's step from its k-point to the true top, and the gap of 7.7 eV is HSE06's by our DFT code.", "The study in r²SCAN has these doubts. At a charge of −2, but for the move of the conduction-band bottom to HSE06's, electrons are bound hardly more deeply than in the perfect crystal, if at all, and may lie on the host. So that charge isn't counted. Whether a charge more negative than 0 is stable isn't known, since that turns on an energy that this method can't give. The hybrid ran only on its structures, so a level beside a charge of −2 isn't settled here either.", "As the Fermi level rises through the gap, the defect's charge seems to go from +2 to +1, then 0, then −2. (+2/+1) lies 0.59 eV above the valence-band top and 7.11 eV below the conduction-band bottom. (+1/0) lies 1.16 eV above the valence-band top and 6.54 eV below the conduction-band bottom. (0/−2) isn't settled, and came out 6.11 eV above the valence-band top and 1.59 eV below the conduction-band bottom. It takes more than one electron at once (negative U), and there the charge −1 lies 0.77 eV higher.", "Counting from the valence-band top, the study from r²SCAN's energies, in the same gap, has (+2/+1) at 0.44 eV; (+1/0) at 1.29 eV; (0/−2) at 6.01 eV. Not all of that study's levels are settled.", "At a charge of 0, it has 2 P at 2.07 Å, where O had 2 P at 1.61 Å, and lies 0.5 Å off the site. At a charge of +1, with one unpaired electron and 73% of the atoms' spin on one S, it has 2 P at 2.14 Å, where O had 2 P at 1.61 Å, and lies 0.6 Å off the site. At a charge of −2, it has 1 H at 1.95 Å and 1 P at 1.95 Å, where O had 2 P at 1.61 Å (of which 1 P is now 3.55 Å away), and lies 1.0 Å off the site, and one P atom has moved 1.5 Å away from the defect's site. At a charge of +2, it has 1 O at 1.79 Å and 1 P at 2.07 Å, where O had 2 P at 1.61 Å (of which 1 P is now 2.21 Å away), and lies 0.7 Å off the site, and one O atom has moved 0.7 Å towards the defect's site.", "In the study in r²SCAN, the last hole at a charge of +2 and +1 is bound hardly more deeply, if at all, than one that traps itself in the perfect crystal, which gains 1.43 eV with its self-interaction avoided. So it may belong or pass to the host, and those charges may not be stable. HSE06 often makes so wide a gap too narrow, by a few tenths of an eV or, in the widest, by over 2 eV, so levels may lie further from one edge or both than is given, and one just inside the true gap may be missed."], "on_the_method": {"known_error": "This sort of defect wasn't checked systematically, but donors' levels deeper than 0.1 eV were 0.3 eV from measured ones on average, and anion vacancies' 0.5 eV."}}, "run_times": {"this_property": ["Our DFT code, r²SCAN single point (24 atoms, 30 k-points): 14 s on 4 vCPUs (AMD EPYC).", "Our DFT code, HSE06 single point with band energies (24 atoms, 18 k-points, bands at 1 k-point): 42 s on 16 vCPUs (AMD EPYC).", "Our DFT code, r²SCAN single point with band energies (24 atoms, 75 k-points, bands at 4 k-points): 4 s on 16 vCPUs (AMD EPYC).", "Our DFT code, r²SCAN DFPT Γ-point phonons, permittivity and Born charges with their ground state (24 atoms, 30 k-points, further k-points of its own for the field's response): 35 s on 16 vCPUs (AMD EPYC).", "pydefect, finite-size charge corrections, 21 runs: 2 to 4 s each on 4 vCPUs, summing to 53 s.", "Its runs, timed or not, include those on the perfect crystal, and the semilocal search for the defect's structures."]}}